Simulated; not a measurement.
{"formula": "C34H26Co2N8O10", "space_group": "P-1", "property": "band gap and magnetic moments under pressure", "method": {"name": "r²SCAN+rVV10, from cells of slightly less and more volume with the shape and atoms relaxed, at 0 K", "program": "dft", "known_error": "In our tests of r²SCAN on nine mostly stiff crystals without moments, the gap's dE/d ln V was on average 1.0 eV from the measured one and its dE/dP 7 meV per GPa, though a soft crystal's error per GPa can be many times that, and those tests say nothing of a magnet's slopes."}, "notes": ["The remaining notes are on the crystal's structure and ground state.", "Without a U, the gap in r²SCAN+rVV10 of a compound with moments on an open d shell can be several times too narrow.", "r²SCAN+rVV10 can choose the wrong magnetic order, or give one to a crystal that really has none."], "caution": "The crystal's structure or ground state is in some doubt; see the notes after the results.", "values": {"gap_slope_with_pressure_meV_per_GPa": -136, "gap_slope_with_log_volume_eV": 1.68, "least_direct_gap_slope_with_log_volume_eV": 1.68, "log_moment_slope_with_log_volume": 0.0, "hydrostatic_bulk_modulus_GPa": 12.3}, "structure": {"cell": {"a": 9.479, "b": 10.021, "c": 10.424, "alpha": 63.4, "beta": 70.26, "gamma": 85.24}, "sites": [["Co", "2i", 0.1117, 0.4955, 0.2186], ["C", "2i", 0.0775, 0.1675, 0.3078], ["C", "2i", 0.0789, 0.7995, 0.9897], ["C", "2i", 0.1543, 0.0598, 0.2746], ["C", "2i", 0.1511, 0.9093, 0.8479], ["C", "2i", 0.1911, 0.5773, 0.5751], ["C", "2i", 0.2716, 0.2824, 0.105], ["C", "2i", 0.2899, 0.7163, 0.9018], ["C", "2i", 0.3389, 0.5062, 0.3068], ["C", "2i", 0.3496, 0.5347, 0.5326], ["C", "2i", 0.3599, 0.0564, 0.5339], ["C", "2i", 0.3893, 0.0656, 0.0718], ["C", "2i", 0.3943, 0.9288, 0.645], ["C", "2i", 0.4203, 0.507, 0.4064], ["C", "2i", 0.4302, 0.5266, 0.6247], ["C", "2i", 0.4305, 0.9262, 0.1585], ["C", "2i", 0.4574, 0.1391, 0.9144], ["C", "2i", 0.4656, 0.1271, 0.3892], ["O", "2i", 0.0519, 0.2251, 0.6514], ["O", "2i", 0.1012, 0.4758, 0.6987], ["O", "2i", 0.1592, 0.7045, 0.5003], ["O", "2i", 0.1957, 0.5055, 0.359], ["O", "2i", 0.4084, 0.5029, 0.1832], ["N", "2i", 0.152, 0.3059, 0.202], ["N", "2i", 0.1662, 0.6797, 0.0222], ["N", "2i", 0.2763, 0.1339, 0.1455], ["N", "2i", 0.2852, 0.8552, 0.7923], ["H", "2i", 0.0283, 0.2022, 0.929], ["H", "2i", 0.0258, 0.8419, 0.6025], ["H", "2i", 0.0109, 0.7332, 0.4123], ["H", "2i", 0.0865, 0.3113, 0.655], ["H", "2i", 0.1184, 1.0179, 0.7829], ["H", "2i", 0.1332, 0.9404, 0.3258], ["H", "2i", 0.2519, 0.1023, 0.5581], ["H", "2i", 0.3592, 0.3653, 0.012], ["H", "2i", 0.3824, 0.6469, 0.8917], ["H", "2i", 0.3768, 0.548, 0.7227], ["H", "2i", 0.3765, 0.8699, 0.2812], ["H", "2i", 0.4213, 0.2458, 0.8485], ["H", "2i", 0.4367, 0.2261, 0.3044]], "relaxed_in": "r²SCAN+rVV10", "starting_structure": "a measured one from the Crystallography Open Database"}, "ground_state": {"method": "r²SCAN+rVV10", "program": "dft", "energy_above_hull_meV_per_atom": 210, "band_gap_eV": 2.31, "magnetic_order": "antiferromagnetic", "kind_of_order_is_decided_in_this_method": false}, "notes_on_the_results": {"notes": ["With 2% less and more volume (steps of 0.02 in ln V), and the shape and atoms relaxed, in the same magnetic order, the pressure changes by +0.24 and −0.26 GPa, which is a bulk modulus of 12.3 GPa. Each 1% of volume changes a by 0.25%, b by 0.73% and c by 0.67%, and the angles too.", "The r²SCAN+rVV10 gap changes by −35 meV when squeezed and by +33 meV when stretched, so dE/d ln V is 1.68 eV and dE/dP is −136.4 meV per GPa.", "The gap stays direct, so the least direct gap has nearly the same slope.", "The integral of the spin density's size, which is 0.08 μB per atom, changes by 0.00% when squeezed and by 0.00% when stretched, so d ln m/d ln V is 0.00.", "The remaining notes are on the crystal's structure and ground state.", "The magnetic order is undecided, since the lowest states are too close to rank with confidence.", "The gap depends on the order: in r²SCAN+rVV10 and on the same k-points, another state, with a net moment of 3.0 μB per formula unit, has a gap that is 0.10 eV narrower."]}, "run_times": {"this_property": ["r²SCAN+rVV10 relaxation in a fixed cell, 11 runs (80 atoms, 60 k-points, spin-polarised): from 3.0 min (1 step) to 19 min (11 steps) on 16 vCPUs, summing to 1.8 h.", "r²SCAN+rVV10 single point with band energies, 3 runs (80 atoms, 60 k-points, bands at 71 k-points, spin-polarised): 1.9 to 4.7 min each on 16 vCPUs, summing to 10 min.", "Together these used 32 vCPU-hours."]}}